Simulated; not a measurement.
{"formula": "CrRh4Zn3", "space_group": "Pmmm", "property": "electric field gradients and quadrupole couplings", "method": {"name": "r²SCAN", "program": "dft", "known_error": "In our tests on 74 crystals, none a known magnet or with a U, 83 quadrupole couplings lay typically 10% from the measured ones, but small ones can be far off, and in four salts with nearly degenerate d orbitals Fe's Mössbauer splittings were mostly 1.6 to 3 times too large."}, "notes": ["The gradients are for atoms at rest. Vzz is the tensor's principal value of largest size. A coupling is the size of eQVzz/h, for the isotope's tabulated quadrupole moment Q (Stone, IAEA, INDC(NDS)-0833, 2021). A site's number counts its element's sites in the structure's order.", "The remaining notes are on the crystal's structure and ground state.", "r²SCAN puts the magnetic metals Cr, Fe and Co too low in energy beside many of their compounds, so one that has been made can seem unstable, most of all where that element is among its competing phases.", "r²SCAN can give a metal moments that are too large, or that the real one lacks, and can choose the wrong order."], "caution": "Some of these results are doubtful; see the notes after them.", "values": {"sites": {"Cr": {"Vzz_1e21_V_per_m2": -0.49, "asymmetry": 0.75, "isotope": "53Cr", "quadrupole_coupling_size_MHz": 1.78, "highest_NQR_line_MHz": 0.971}, "Rh1": {"Vzz_1e21_V_per_m2": -4.06, "asymmetry": 0.8}, "Rh2": {"Vzz_1e21_V_per_m2": -1.78, "asymmetry": 0.21}, "Rh3": {"Vzz_1e21_V_per_m2": -3.45, "asymmetry": 0.74}, "Zn1": {"Vzz_1e21_V_per_m2": -1.33, "asymmetry": 0.65, "Vzz_axis": "along b", "isotope": "67Zn", "quadrupole_coupling_size_MHz": 3.91, "highest_NQR_line_MHz": 1.1}, "Zn2": {"Vzz_1e21_V_per_m2": 0.19, "asymmetry": 0.93, "isotope": "67Zn", "quadrupole_coupling_size_MHz": 0.569, "highest_NQR_line_MHz": 0.152}}}, "structure": {"cell": {"a": 2.995, "b": 4.227, "c": 8.455}, "sites": [["Cr", "1a", 0, 0, 0], ["Rh", "1f", 0.5, 0.5, 0], ["Rh", "1h", 0.5, 0.5, 0.5], ["Rh", "2s", 0.5, 0, 0.2469], ["Zn", "1c", 0, 0, 0.5], ["Zn", "2r", 0, 0.5, 0.2504]], "relaxed_in": "r²SCAN", "starting_structure": "a calculated one from the Alexandria database"}, "ground_state": {"method": "r²SCAN", "program": "dft", "energy_above_hull_meV_per_atom": 25, "magnetic_order": "antiferromagnetic"}, "notes_on_the_results": {"notes": ["At Zn1, a coarser mesh of k-points changes the gradient by 6%.", "At Zn2, a coarser mesh of k-points changes the gradient by 13%.", "At Cr, Rh1, Rh2 and Rh3, a coarser mesh of k-points may change the gradient by up to a quarter, or by 0.04 × 10²¹ V/m² where it is small.", "The gradients are those of the magnetic state, whose order, uneven filling of the orbitals or slight distortion can give a site a gradient or an asymmetry that the structure's symmetry forbids. Where it makes a site's atoms differ, the largest is given. Vzz runs from −0.183 to +0.193 at Zn2. An NQR line leaves out the hyperfine field of that order, which would split it.", "Where the asymmetry is near 1, Vzz's sign and axis say little.", "The remaining notes are on the crystal's structure and ground state.", "The crystal lies 25 meV per atom above another structure of this formula, one built by analogy with a form of HoRh₄Zn₃, in space group P4/mmm."]}, "run_times": {"this_property": ["r²SCAN single point with electric field gradients, 2 runs (32 atoms, spin-polarised): 57 s (128 k-points) and 1.7 min (240 k-points) on 16 vCPUs (AMD EPYC)."]}}